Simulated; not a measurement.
{"formula": "C20H22B2N2O14", "space_group": "P-1", "property": "band gap under pressure", "method": {"name": "r²SCAN+rVV10, from cells of slightly less and more volume with the shape and atoms relaxed, at 0 K", "program": "dft", "known_error": "In our tests of r²SCAN on nine mostly stiff crystals without moments, the gap's dE/d ln V was on average 1.0 eV from the measured one and its dE/dP 7 meV per GPa, though a soft crystal's error per GPa can be many times that."}, "notes": ["Its molecules, chains or layers are only weakly bound to one another, so the modulus, and any slope per GPa, is rough.", "The remaining notes are on the crystal's structure and ground state.", "In a crystal of molecules, the gap in r²SCAN+rVV10 was typically 35 to 45% narrower than by G₀W₀ in our tests."], "caution": "Some of these results are doubtful; see the notes after them.", "structure": {"cell": {"a": 3.545, "b": 10.158, "c": 15.127, "alpha": 103.14, "beta": 90.65, "gamma": 99.06}, "sites": [["C", "2i", 0.0014, 0.0345, 0.3202], ["C", "2i", 0.0167, 0.6304, 0.0495], ["C", "2i", 0.0527, 0.3071, 0.4037], ["C", "2i", 0.0913, 0.7435, 0.6845], ["C", "2i", 0.1126, 0.399, 0.0414], ["C", "2i", 0.129, 0.5352, 0.0933], ["C", "2i", 0.1494, 0.0807, 0.4087], ["C", "2i", 0.1756, 0.2188, 0.4526], ["C", "2i", 0.2245, 0.2762, 0.0702], ["C", "2i", 0.2551, 0.5945, 0.1929], ["H", "2i", 0.0281, 0.0712, 0.7177], ["H", "2i", 0.0324, 0.7345, 0.089], ["H", "2i", 0.0672, 0.4152, 0.4339], ["H", "2i", 0.1922, 0.6813, 0.7258], ["H", "2i", 0.2455, 0.9173, 0.79], ["H", "2i", 0.2445, 0.0076, 0.4423], ["H", "2i", 0.3875, 0.3969, 0.191], ["H", "2i", 0.3742, 0.0517, 0.0875], ["H", "2i", 0.4098, 0.4366, 0.6556], ["H", "2i", 0.3865, 0.065, 0.9213], ["H", "2i", 0.4073, 0.7677, 0.3404], ["B", "2i", 0.3334, 0.2765, 0.5547], ["O", "2i", 0.1729, 0.163, 0.0169], ["O", "2i", 0.228, 0.7147, 0.2278], ["O", "2i", 0.2974, 0.4079, 0.5932], ["O", "2i", 0.3792, 0.2911, 0.1505], ["O", "2i", 0.3884, 0.5167, 0.2375], ["O", "2i", 0.4901, -0.0021, 0.1229], ["O", "2i", 0.4962, 0.1923, 0.596], ["N", "2i", 0.1146, 0.8771, 0.7237]], "relaxed_in": "r²SCAN+rVV10", "starting_structure": "a measured one from the Crystallography Open Database"}, "values": {"gap_slope_with_pressure_meV_per_GPa": -143, "gap_slope_with_log_volume_eV": 2.39, "least_direct_gap_slope_with_log_volume_eV": 0.5, "hydrostatic_bulk_modulus_GPa": 16.8}, "ground_state": {"method": "r²SCAN+rVV10", "program": "dft", "energy_above_hull_meV_per_atom": 185, "band_gap_eV": 2.92, "magnetic_order": "none"}, "notes_on_the_results": {"notes": ["With 2% less and more volume (steps of 0.02 in ln V), and the shape and atoms relaxed, the pressure changes by +0.36 and −0.31 GPa, which is a bulk modulus of 16.8 GPa. Each 1% of volume changes a by 0.55%, b by 0.29% and c by 0.15%, and the angles too.", "The r²SCAN+rVV10 gap changes by −48 meV when squeezed and by +47 meV when stretched, so dE/d ln V is 2.39 eV and dE/dP is −142.8 meV per GPa.", "The least direct gap changes by −10 meV when squeezed and by +10 meV when stretched, so its dE/d ln V is 0.50 eV and its dE/dP is −29.6 meV per GPa.", "A slope of under 1 eV in the volume is within the method's error, so even its sign is unsure.", "The remaining notes are on the crystal's structure and ground state.", "Its volume ends 5% smaller than in the measured structure from which it began. The calculation leaves out thermal and zero-point expansion."]}, "run_times": {"this_property": ["r²SCAN+rVV10 relaxation in a fixed cell, 11 runs (60 atoms, 84 k-points): from 15 s (1 step) to 2.8 min (5 steps) on 16 vCPUs, summing to 11 min.", "r²SCAN+rVV10 single point with band energies, 3 runs (60 atoms, 20 k-points, bands at 65 k-points): 12 to 14 s each on 16 vCPUs (AMD EPYC), summing to 38 s.", "Together these used 3.1 vCPU-hours."]}}